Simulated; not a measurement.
{"formula": "Mn3Sb4(N2H4)2(OH)2S8", "space_group": "P-1", "property": "lattice thermal conductivity", "of": {"temperature_K": 300}, "method": {"name": "the phonons' Boltzmann equation with three-phonon, four-phonon and isotope scattering but none by spins, and wave-like tunnelling between branches, on forces from r²SCAN+rVV10", "program": "The DFT code, phono3py 4.13 and FourPhonon 1.3, with our own scripts for the force constants", "known_error": "In our tests near 300 K, some in PBEsol, crystals that were too anharmonic for this method or had imaginary modes came out at 0.3 to 4 times the measured value."}, "notes": ["The crystal is taken as perfectly ordered, and any mixing of its elements on one kind of site, as in a solid solution, would usually lower the conductivity, and greatly if their masses differ widely.", "The forces are those of the antiferromagnetic state that was calculated, at 0 K. Heat that the spins carry is left out, and so is their scattering of phonons. That scattering would lower the lattice's part, above all where the spins are disordered. In our test at 300 K, MnF₂, MnO and MnTe, and NiO and Fe₂O₃ with a U, came out at 0.7 to 1.4 times their measured conductivities, but Cr₂O₃ at 3.4 times.", "An element's sites are numbered in the order in which the structure lists them.", "Wavevectors q are in the reciprocal axes of the conventional cell.", "The values leave out spin–orbit coupling.", "The remaining notes are on the crystal's structure and ground state.", "Without a U, the gap in r²SCAN+rVV10 of a compound with moments on an open d shell can be several times too narrow.", "r²SCAN+rVV10 can choose the wrong magnetic order, or give one to a crystal that really has none."], "caution": "Some of these results are doubtful; see the notes after them.", "values": {"conductivity_W_per_m_K": null}, "structure": {"cell": {"a": 6.058, "b": 6.287, "c": 12.287, "alpha": 80.98, "beta": 90.21, "gamma": 82.8}, "sites": [["Mn", "1a", 0, 0, 0], ["Mn", "2i", 0.0584, 0.4711, 0.1297], ["Sb", "2i", 0.1604, 0.2267, 0.4603], ["Sb", "2i", 0.3616, 0.7349, 0.3012], ["O", "2i", 0.1343, 0.2992, 0.9957], ["N", "2i", 0.1995, 0.9309, 0.8525], ["N", "2i", 0.2423, 0.7044, 0.8408], ["H", "2i", 0.1139, 0.0085, 0.7827], ["H", "2i", 0.3142, 0.6947, 0.7661], ["H", "2i", 0.2916, 0.2787, 0.9777], ["H", "2i", 0.3476, 0.9939, 0.8523], ["H", "2i", 0.3606, 0.6325, 0.899], ["S", "2i", 0.0094, 0.3798, 0.6865], ["S", "2i", 0.2325, 0.8236, 0.5526], ["S", "2i", 0.2702, 0.1354, 0.2717], ["S", "2i", 0.3565, 0.7327, 0.1016]], "relaxed_in": "r²SCAN+rVV10", "starting_structure": "a calculated one from the Materials Cloud three-dimensional crystals database, as copied in the data set Massive Atomic Diversity"}, "ground_state": {"method": "r²SCAN+rVV10", "program": "dft", "energy_above_hull_meV_per_atom": 72, "magnetic_order": "antiferromagnetic"}, "notes_on_the_results": {"notes": ["The conductivity isn't settled, since the calculation gives its phonons a mean width of 20.4% of their frequencies, counting none as over 100%, which is too wide for the method, whose limit is 8%. That width may be the method's error, since the crystal has stiff bonds, with phonons up to 3515 cm⁻¹, and where such bonds swing, as in a molecular ion, this method can overstate four-phonon scattering. Without four-phonon scattering, whose calculated rates are unsure once they are so high, the mean width would be 3.7%. The fitted force constants give no imaginary phonon.", "Much of the heat would pass by tunnelling between modes, which this method overestimates in a crystal of weakly bound layers, chains or molecules. The solution itself came to 1.21 W/(m K), as a mean over directions. That and the figures below may be far off, and count as no values. In our tests, crystals that were too anharmonic mostly came out at 0.4 to 0.9 times their measured conductivities, but CuI at 4 times. The force constants were fitted to the forces in 70 randomly displaced supercells, with Born charges found by perturbation theory with PBEsol+U, on the crystal as relaxed in that, with a U of 3.9 eV on Mn.", "By direction, the solution came to 1.10 W/(m K) along a, 1.16 along b and 1.34 along c, and its principal values are 1.05, 1.16 and 1.43. The lowest lies 29° from the normal to b and c. The lowest isn't settled, since much of it is tunnelling between modes, which this method overestimates across weakly bound layers or chains.", "The heat capacity is 1.83 MJ/(m³ K). In displacements as large as classical thermal motion's, the cubic forces are 17% of the harmonic ones. The strongest bonds set that figure, which says little of a loosely held atom. Over all the modes, most of which carry little heat, the phonons' widths are on average 20.4% of their frequencies, and would be 3.7% without four-phonon scattering. Four-phonon collisions make 30% of the scattering of those that carry the heat.", "Half of the heat is carried by phonons below 31 cm⁻¹, and nine tenths below 67, in a spectrum that reaches 3515 and whose widest gap runs from 1603 to 3336. Half is carried by free paths of over 15 nm, in modes that hold 0.44% of the heat capacity. Half is carried by phonons that are faster than 1.8 km/s, and half by those that live longer than 8.4 ps. These medians follow whichever modes still carry the heat, so more scattering can raise them.", "By frequency, in steps of 10 cm⁻¹ from zero, the shares of the heat are 3, 14, 32, 27, 10, 3, 3, 2, 2 and 1%, with 5% above 100. By branch, counted from the lowest at each wavevector, the first 6 carry 27, 32, 25, 2, 3 and 1%, and the other 87 together 11%.", "These are the 8 modes with the largest shares of the heat on this mesh of 189 wavevectors, each with its number of equivalent wavevectors, its frequency, speed and lifetime, and their joint share: branch 3 at q = (0, 1/7, 0), ×2, 33 cm⁻¹, 3.7 km/s, 11 ps, 5.6%; branch 3 at q = (1/9, 0, 0), ×2, 20 cm⁻¹, 3.2 km/s, 17 ps, 4.5%; branch 2 at q = (0, 1/7, 0), ×2, 20 cm⁻¹, 2.5 km/s, 18 ps, 4.1%; branch 3 at q = (1/9, 1/7, 0), ×2, 34 cm⁻¹, 3.2 km/s, 10 ps, 3.4%; branch 2 at q = (1/9, 1/7, 0), ×2, 23 cm⁻¹, 2.4 km/s, 17 ps, 3.1%; branch 1 at q = (1/9, 0, 0), ×2, 9 cm⁻¹, 1.4 km/s, 56 ps, 3.0%; branch 2 at q = (0, 0, 1/3), ×2, 24 cm⁻¹, 2.5 km/s, 9.1 ps, 2.6%; branch 2 at q = (1/9, 0, 0), ×2, 10 cm⁻¹, 1.7 km/s, 35 ps, 2.6%. The modes nearest Γ also stand for the longer waves that the mesh misses, so their shares, and those of the lowest frequencies, depend on the mesh. The four-phonon rates are sampled at random, so the lifetime and share of a mode that is scattered mostly that way can be far off.", "It would be 24% higher without four-phonon scattering, the same with one isotope of each element, and the same by relaxation times. Tunnelling between modes gives 60% of it, or 0.73 W/(m K), which is left out of the shares of the heat above. Our own correction for the longest sound waves, which phono3py's mesh samples poorly, gives 7% of the conductivity. In grains of 100 nm, whose walls scatter every phonon, it is 1.12 W/(m K), or 93% as much. That includes 0.73 W/(m K) of tunnelling, which was calculated again with the walls' scattering added to the modes' widths. Of the heat in those grains, tunnelling aside, half is carried below 33 cm⁻¹ and nine tenths below 73, and the lowest three branches carry 81%. Tunnelling isn't calculated again for the mean values without four-phonon scattering and with one isotope of each element, but is held at 0.73 W/(m K).", "By the fitted force constants, the lowest optical mode at Γ is 48 cm⁻¹, with 49% of its kinetic energy on Mn (40% on Mn1), 30% on Sb (24% on Sb1) and 13% on S; and the lowest mode of the waves that double the cell, at q = (0, 0, 1/2), is 22 cm⁻¹, moving the atoms mostly along a, with 31% of its kinetic energy on Sb (26% on Sb2), 30% on Mn (17% on Mn2 and 13% on Mn1) and 25% on S (11% on S4). Under 40 cm⁻¹ the fit can be off by tens of cm⁻¹, and can hide a weak instability. A mode can be low because its atoms are heavy, so these shares needn't show which atom is held most loosely.", "At 300 K its phonons are strongly damped. Heat then also shifts their frequencies, which is left out, and can change the value by a third or more. The widths and the four-phonon share may be too high, and the conductivity too low, since the crystal has stiff bonds, with phonons up to 3515 cm⁻¹, and where such bonds swing, as in a molecular ion, this method can overstate four-phonon scattering. Hydrogen's zero-point motion is large, and its effect on the force constants is left out. In our test, r²SCAN gave LiH 1.5 times its measured conductivity, and NaH 3 times a pressed pellet's.", "A separate calculation of its harmonic spectrum, by frozen waves, found no imaginary mode at its own wavevectors."]}, "run_times": {"this_property": ["Drawing of randomly displaced supercells: 12 s on 4 vCPUs (Intel Xeon).", "r²SCAN+rVV10 single point, 74 runs (spin-polarised): from 38 s (186 atoms, 4 k-points) to 7.3 min (310 atoms, 4 k-points) on 16 vCPUs, summing to 3.1 h.", "PBEsol+U single point (62 atoms, 12 k-points, spin-polarised): 22 s on 16 vCPUs (Intel Xeon).", "PBEsol+U relaxation, 2 runs (62 atoms, spin-polarised): 39 s (12 k-points, 15 steps) and 92 s (54 k-points, 2 steps) on 16 vCPUs.", "PBEsol+U single point with band energies, 3 runs (62 atoms, 54 k-points, spin-polarised): from 79 s (bands at 46 k-points) to 4.5 min (bands at 87 k-points) on 16 vCPUs (Intel Xeon), summing to 7.1 min.", "PBEsol+U DFPT permittivity and Born charges with their ground state (62 atoms, 36 k-points, further k-points of its own for the field's response, spin-polarised): 6.5 min on 16 vCPUs (AMD EPYC).", "phono3py and FourPhonon, phonon Boltzmann transport with three-phonon scattering and randomly sampled four-phonon processes, after a fit of force constants to given forces (31 atoms, 189 three-phonon q-points): 21 min on 32 vCPUs (AMD EPYC).", "Together these used 64 vCPU-hours."]}}